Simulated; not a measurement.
{"material": "amorphous SiO₂/largely crystalline HfO₂ with an oxide layer of 75% Ta and 25% Sc", "family": "dipole layers between amorphous silica and largely crystalline hafnia", "design": {"dopant": "Sc", "codopant": "Ta", "share": 75}, "added_cations_1e14_per_cm2": {"Sc": 1.81, "Ta": 5.44}, "method": "Learned potentials made this structure. NEP89 quenched the two films, and PET-MAD relaxed them, and then, with every mass set to 25 u, melted the middle of the stack at 5000 K, held it at 3200 K for 4.5 ps, cooled it to 1400 K in 9 ps and then to 100 K, and relaxed it. r²SCAN at 500 eV (PAW, Γ point, dipole correction) then relaxed it for up to 12 steps, towards 0.12 eV/Å. Atoms tagged 0 stayed where the potentials put them, and those tagged 2 moved as one body. The undoped stacks' and crystalline oxides' values were calculated beforehand in the DFT code, with the same PAW files. A threshold shift is the vacuum step of a blank, which is the same stack with a layer of HfO₂, less this stack's.", "check_against_measurements": "This method missed its check: for six elements, differences between mean shifts were 0.32 V off, where 0.25 was allowed and predicting no change gives 0.44. That supports a large change's direction, and not its size. The other quantities are unchecked. Measured with Sc alone, in other stacks: −0.05 V for a whole film of its oxide, with fixed charge taken out (Adachi et al., ECS Transactions 11(4), 157, 2007).", "limits": "There is no silicon channel, gate metal or fixed charge, and the layer was put at the interface by hand. The potentials have no explicit long-range electrostatics. PET-MAD's energies favour large dipoles more than r²SCAN's do, so it probably exaggerates differences between layers. The slab's free faces can set its gap. The melt's height is fixed by an assumed volume for each oxide, which the added thickness mostly repeats.", "note": "This is one small glass. Its step scatters from glass to glass by 0.6 to 1.2 V, depending on the layer, so only the mean of many is a prediction. A state's shares are as the DFT code divides it among the atoms, and another division would give other shares.", "zero_of_the_shifts": "The blank only adds HfO₂ to HfO₂, which should shift nothing, yet its vacuum step lies 0.26 ± 0.05 V from that of the stack with no layer, for an unknown cause. So the zero of these shifts is unsure by about that much, and those from the blank were mostly more negative than the measured ones. This layer's mean shift is negative from the blank and positive from the stack with no layer, so the calculation doesn't show which way it moves a threshold.", "threshold_shift_of_all_cells_V": {"mean": -0.075, "standard_error": 0.071, "cells": 124, "mean_from_the_stack_with_no_layer": 0.193}, "r2SCAN": {"vacuum_step_hafnia_less_silica_eV": -1.135, "slab_gap_eV": 4.123, "highest_filled_state_shares": {"Si": 0.0, "O": 0.95, "Hf": 0.04, "Ta": 0.01, "Sc": 0.0}, "lowest_empty_state_shares": {"Si": 0.02, "O": 0.34, "Hf": 0.01, "Ta": 0.62, "Sc": 0.02}, "threshold_shift_V": -0.106, "largest_force_left_eV_per_angstrom": 0.142, "dopants": {"Sc": {"effective_coordination_number": 4.72, "oxygen_bond_angstrom": 2.056, "share_of_its_oxygens_on_Si": 0.12, "share_of_its_oxygens_on_Hf": 0.25}, "Ta": {"effective_coordination_number": 4.55, "oxygen_bond_angstrom": 1.904, "share_of_its_oxygens_on_Si": 0.3, "share_of_its_oxygens_on_Hf": 0.3}}, "Si_O_Si_bridges": 44, "oxygens_on_one_Si": 8, "O_O_bonds": 0}, "structure_from_the_learned_potentials": {"cell_angstrom": [10.5, 10.5, 30.0], "elements": "Si Si O O O O Si Si O Si Si Si O O Si O O O O O Si Si Si O Si Si O O Si Si O Si O O O O O Si Si O O O O O O O O O O O Si O Si O O O Si O O O Si O O O O O O O O Si Si O O O O O Hf Hf Hf O O O Hf O O O O O Hf O Hf O Hf O O O O Hf O O Hf O Hf Hf Hf O O Hf Hf O Hf O O O O O Hf O O O O O Hf Hf Hf O Hf O Hf O O O O O O Hf O O O O O Hf O Hf O O Ta Ta O O O Ta O Sc O O O Sc Ta Ta Ta O O O O O O O O O", "tags": "11101110100010000010101010011111000100001110011001001010010111100110010111211111121212222121212112221222111211222212111221212112221111222222112111111111111111111111111111", "positions_angstrom": [[0.644, 10.155, 13.958], [8.24, 0.945, 9.354], [1.869, 5.72, 9.72], [2.651, 1.291, 7.381], [4.368, 9.391, 13.499], [7.265, 8.516, 13.065], [3.114, 8.58, 12.809], [8.625, 1.405, 6.272], [9.095, 6.894, 11.916], [2.862, 2.906, 7.312], [1.826, 6.92, 8.664], [10.411, 3.842, 6.222], [3.208, 6.992, 13.09], [6.499, 3.457, 7.545], [7.624, 4.631, 7.589], [4.256, 3.054, 6.39], [7.015, 5.874, 6.765], [8.949, 10.359, 5.849], [7.567, 8.222, 10.382], [7.37, 8.236, 5.723], [0.269, 0.842, 11.104], [3.783, 0.12, 7.419], [3.024, 4.628, 10.007], [3.461, 9.398, 6.388], [7.607, 7.527, 11.809], [7.291, 8.768, 8.93], [8.755, 1.414, 7.915], [8.63, 0.735, 18.988], [9.446, 5.393, 12.401], [7.644, 3.857, 10.387], [0.4, 2.459, 11.239], [5.424, 5.204, 11.527], [2.096, 7.242, 5.518], [6.136, 8.044, 8.04], [7.091, 1.838, 5.786], [4.332, 5.508, 10.373], [9.135, 4.276, 7.135], [0.604, 6.722, 6.006], [6.324, 7.329, 6.576], [3.176, 3.6, 8.77], [1.309, 0.77, 14.928], [1.631, 0.266, 10.42], [7.785, 2.3, 10.067], [7.843, 4.937, 9.153], [9.776, 2.42, 5.64], [6.448, 6.422, 11.736], [1.586, 8.379, 9.341], [1.421, 3.504, 6.805], [3.222, 7.095, 7.841], [8.662, 4.291, 11.547], [3.409, 7.758, 6.363], [8.639, 8.682, 7.97], [4.22, 6.043, 13.982], [4.869, 7.239, 5.854], [3.288, 8.905, 11.246], [10.0, 7.893, 5.741], [8.78, 8.806, 6.322], [1.578, 2.994, 13.592], [7.026, 10.352, 9.177], [6.164, 3.89, 11.011], [1.258, 3.538, 12.111], [4.818, 4.925, 12.987], [2.633, 3.784, 11.32], [5.224, 0.85, 7.194], [3.758, 9.966, 8.88], [0.497, 4.972, 12.286], [2.157, 2.74, 16.922], [0.204, 5.249, 5.385], [0.657, 6.54, 7.623], [2.571, 9.532, 9.936], [5.748, 2.313, 6.673], [9.496, 0.384, 10.219], [0.501, 4.558, 15.484], [5.865, 2.389, 20.824], [7.851, 2.398, 24.61], [8.784, 2.371, 20.867], [7.64, 5.827, 18.815], [4.982, 4.341, 20.461], [4.946, 7.71, 20.402], [3.636, 9.297, 20.701], [9.725, 2.524, 15.773], [2.601, 5.902, 24.603], [10.055, 7.602, 20.429], [10.292, 2.401, 24.552], [0.793, 4.142, 19.007], [7.853, 5.896, 24.605], [2.594, 9.402, 24.607], [10.246, 7.653, 22.596], [8.997, 7.65, 24.182], [3.342, 5.195, 15.043], [6.41, 9.398, 23.082], [0.945, 2.415, 20.913], [8.998, 0.647, 24.184], [0.816, 5.787, 21.009], [7.523, 4.144, 22.793], [6.336, 7.626, 18.831], [3.302, 0.905, 19.306], [3.744, 0.649, 24.182], [4.996, 0.648, 22.598], [7.526, 0.645, 22.796], [1.912, 2.387, 19.015], [4.997, 7.647, 22.596], [3.744, 7.651, 24.179], [3.747, 4.15, 24.184], [9.955, 0.653, 20.501], [8.899, 9.312, 20.553], [0.028, 0.298, 12.61], [1.161, 5.903, 23.076], [7.598, 9.41, 18.944], [6.192, 5.95, 20.91], [6.411, 5.897, 23.081], [7.524, 7.649, 22.794], [4.996, 4.148, 22.599], [10.248, 0.649, 22.597], [0.898, 9.488, 20.908], [10.293, 5.902, 24.55], [2.071, 5.717, 19.363], [3.06, 7.807, 15.871], [3.454, 3.812, 19.175], [2.274, 7.653, 22.788], [2.276, 0.652, 22.791], [8.238, 9.436, 17.037], [6.41, 2.395, 23.082], [7.398, 2.34, 19.23], [1.158, 9.402, 23.077], [8.642, 3.951, 18.925], [4.884, 0.434, 20.481], [10.288, 9.402, 24.552], [1.161, 2.401, 23.079], [2.599, 2.402, 24.608], [6.202, 4.211, 18.924], [9.004, 7.598, 18.604], [8.848, 5.91, 20.489], [6.141, 0.447, 18.965], [5.035, 9.398, 24.55], [8.998, 4.146, 24.18], [5.041, 2.398, 24.556], [5.043, 5.902, 24.556], [7.846, 9.398, 24.615], [2.275, 4.151, 22.793], [3.707, 6.038, 20.47], [9.915, 4.093, 20.511], [10.247, 4.147, 22.594], [2.082, 9.514, 19.235], [0.796, 0.718, 18.967], [1.249, 7.559, 19.286], [9.921, 8.7, 16.623], [1.054, 2.608, 15.392], [0.958, 9.278, 17.43], [5.727, 8.956, 16.26], [6.475, 0.389, 14.595], [5.968, 9.054, 14.365], [7.507, 3.432, 14.751], [3.91, 4.286, 16.88], [8.965, 5.404, 13.947], [5.132, 5.851, 17.087], [5.349, 7.086, 14.564], [1.664, 6.305, 15.752], [9.018, 4.428, 15.543], [6.491, 2.094, 15.549], [4.546, 7.606, 16.917], [10.312, 6.983, 16.065], [2.433, 5.661, 17.417], [6.202, 9.327, 20.934], [10.017, 9.452, 14.86], [1.735, 9.074, 13.446], [7.222, 2.116, 17.179], [3.765, 8.189, 18.543], [4.838, 2.788, 15.85], [8.164, 5.392, 16.842]]}, "structure_after_r2SCAN": {"cell_angstrom": [10.5, 10.5, 30.0], "elements": "Si Si O O O O Si Si O Si Si Si O O Si O O O O O Si Si Si O Si Si O O Si Si O Si O O O O O Si Si O O O O O O O O O O O Si O Si O O O Si O O O Si O O O O O O O O Si Si O O O O O Hf Hf Hf O O O Hf O O O O O Hf O Hf O Hf O O O O Hf O O Hf O Hf Hf Hf O O Hf Hf O Hf O O O O O Hf O O O O O Hf Hf Hf O Hf O Hf O O O O O O Hf O O O O O Hf O Hf O O Ta Ta O O O Ta O Sc O O O Sc Ta Ta Ta O O O O O O O O O", "tags": "11101110100010000010101010011111000100001110011001001010010111100110010111211111121212222121212112221222111211222212111221212112221111222222112111111111111111111111111111", "positions_angstrom": [[0.558, 9.826, 13.973], [8.263, 0.915, 9.354], [1.846, 5.704, 9.712], [2.651, 1.291, 7.381], [4.513, 9.262, 13.494], [7.339, 8.343, 13.088], [3.227, 8.499, 12.812], [8.625, 1.405, 6.272], [9.14, 6.767, 11.843], [2.862, 2.906, 7.312], [1.826, 6.92, 8.664], [10.411, 3.842, 6.222], [3.332, 6.907, 13.098], [6.499, 3.457, 7.545], [7.624, 4.631, 7.589], [4.256, 3.054, 6.39], [7.015, 5.874, 6.765], [8.949, 10.359, 5.849], [7.594, 8.216, 10.382], [7.37, 8.236, 5.723], [0.229, 0.64, 11.18], [3.783, 0.12, 7.419], [2.967, 4.586, 10.033], [3.461, 9.398, 6.388], [7.659, 7.431, 11.769], [7.291, 8.768, 8.93], [8.755, 1.414, 7.915], [8.639, 0.405, 18.921], [9.461, 5.281, 12.413], [7.645, 3.824, 10.368], [0.33, 2.247, 11.399], [5.434, 5.141, 11.499], [2.096, 7.242, 5.518], [6.136, 8.044, 8.04], [7.091, 1.838, 5.786], [4.266, 5.463, 10.436], [9.135, 4.276, 7.135], [0.604, 6.722, 6.006], [6.324, 7.329, 6.576], [3.176, 3.6, 8.77], [0.948, 0.555, 14.96], [1.645, 0.172, 10.516], [7.829, 2.272, 10.063], [7.843, 4.937, 9.153], [9.776, 2.42, 5.64], [6.474, 6.354, 11.64], [1.599, 8.366, 9.352], [1.421, 3.504, 6.805], [3.222, 7.095, 7.841], [8.626, 4.211, 11.568], [3.409, 7.758, 6.363], [8.639, 8.682, 7.97], [4.316, 5.94, 14.002], [4.869, 7.239, 5.854], [3.363, 8.818, 11.236], [10.0, 7.893, 5.741], [8.78, 8.806, 6.322], [1.698, 2.701, 13.586], [7.026, 10.352, 9.177], [6.138, 3.831, 10.922], [1.262, 3.335, 12.172], [4.928, 4.845, 12.992], [2.563, 3.657, 11.28], [5.224, 0.85, 7.194], [3.758, 9.966, 8.88], [0.49, 4.767, 12.345], [2.226, 2.442, 16.875], [0.204, 5.249, 5.385], [0.657, 6.54, 7.623], [2.609, 9.488, 9.966], [5.748, 2.313, 6.673], [9.501, 0.285, 10.188], [0.69, 4.362, 15.248], [5.825, 2.034, 20.807], [7.793, 2.028, 24.582], [8.743, 2.003, 20.831], [7.491, 5.439, 18.816], [4.923, 3.982, 20.447], [4.929, 7.384, 20.366], [3.595, 8.941, 20.705], [9.793, 2.599, 16.03], [2.543, 5.532, 24.575], [10.06, 7.272, 20.388], [10.234, 2.03, 24.525], [0.72, 3.76, 18.95], [7.795, 5.526, 24.577], [2.536, 9.031, 24.579], [10.188, 7.283, 22.568], [8.939, 7.279, 24.154], [3.44, 5.065, 15.045], [6.352, 9.027, 23.054], [0.899, 2.039, 20.861], [8.94, 0.276, 24.157], [0.769, 5.4, 20.978], [7.465, 3.774, 22.765], [6.387, 7.33, 18.834], [3.278, 0.565, 19.298], [3.686, 0.279, 24.155], [4.938, 0.278, 22.57], [7.468, 0.275, 22.768], [1.87, 2.016, 18.942], [4.939, 7.277, 22.568], [3.686, 7.28, 24.152], [3.689, 3.78, 24.156], [9.942, 0.304, 20.459], [8.866, 8.966, 20.504], [-0.092, -0.089, 12.598], [1.103, 5.532, 23.048], [7.613, 9.1, 18.859], [6.164, 5.571, 20.859], [6.353, 5.526, 23.053], [7.466, 7.279, 22.766], [4.938, 3.778, 22.572], [10.19, 0.279, 22.569], [0.863, 9.136, 20.879], [10.235, 5.531, 24.522], [2.042, 5.308, 19.352], [3.071, 7.606, 15.887], [3.36, 3.46, 19.239], [2.216, 7.283, 22.76], [2.218, 0.282, 22.763], [8.246, 9.125, 16.918], [6.352, 2.025, 23.055], [7.36, 1.967, 19.2], [1.1, 9.032, 23.049], [8.542, 3.616, 18.935], [4.854, 0.086, 20.462], [10.23, 9.032, 24.524], [1.103, 2.031, 23.051], [2.541, 2.031, 24.58], [6.083, 3.837, 18.857], [9.116, 7.374, 18.503], [8.827, 5.618, 20.384], [6.136, 0.104, 18.96], [4.977, 9.027, 24.522], [8.94, 3.776, 24.152], [4.983, 2.027, 24.528], [4.985, 5.531, 24.528], [7.788, 9.028, 24.587], [2.217, 3.781, 22.765], [3.696, 5.712, 20.405], [9.858, 3.747, 20.472], [10.189, 3.777, 22.566], [2.086, 9.154, 19.219], [0.789, 0.326, 18.901], [1.309, 7.194, 19.326], [9.863, 8.188, 16.682], [1.052, 2.41, 15.396], [0.921, 8.788, 17.402], [5.707, 8.877, 16.28], [6.596, 0.29, 14.54], [6.094, 8.969, 14.404], [7.698, 3.363, 14.817], [3.993, 4.063, 16.846], [8.985, 5.367, 13.949], [5.151, 5.652, 17.143], [5.414, 6.954, 14.682], [1.733, 6.068, 15.754], [9.184, 4.487, 15.607], [6.628, 2.009, 15.478], [4.606, 7.415, 16.854], [10.212, 6.393, 16.131], [2.425, 5.34, 17.409], [6.156, 8.985, 20.924], [10.12, 8.837, 14.831], [1.881, 9.034, 13.474], [7.212, 1.808, 17.152], [3.827, 7.969, 18.499], [4.957, 2.688, 15.745], [8.058, 5.198, 16.899]]}, "run_times": ["melt and quench of 2 cells with the learned potential PET-MAD, 64 runs (170 atoms): 2,195 to 5,505 s each on 4 vCPUs (AMD EPYC, Intel Xeon).", "r²SCAN relaxation, 126 runs (170 atoms): 146 to 971 s each on 16 vCPUs (AMD EPYC, Intel Xeon).", "HSE06 single point, 4 runs (170 atoms): 446 to 531 s each on 16 vCPUs (AMD EPYC)."]}